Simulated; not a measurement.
{"formula": "Ti5Mn3", "space_group": "P4/mmm", "property": "magnetic ground state among collinear orders", "method": {"name": "r²SCAN", "program": "dft", "known_error": "On metals of V to Ni other than oxides and halides in our tests, it told rightly whether a magnet has a net moment or is an antiferromagnet in 82 of 96, made strong magnets' net moments 14% too large on average, and gave moments to 13 of 22 that have no magnetic order. Its competing phases and elements may have used any of our builds. Put on one zero, their energies agreed within 0.13 meV per atom in nine of ten, but about one magnetic run in fifty ended in another state."}, "notes": ["The moments are spins alone, and a site's is that within a sphere whose radius is about 0.4 of its atom's shortest bond.", "A label such as Ti1 counts that element's sites, in the structure's order.", "The polarisation is averaged over about 0.1 eV.", "Moments that are too large can reverse the polarisation's sign, as they do in iron.", "In our tests r²SCAN made most magnetic metals' net moments too large, a few by over half. A weak moment can be several times too large, and even a large one may not be real."], "caution": "Some of these results are doubtful; see the notes after them.", "structure": {"cell": {"a": 3.021, "c": 12.645}, "sites": [["Ti", "1a", 0, 0, 0], ["Ti", "2g", 0, 0, 0.2288], ["Ti", "2h", 0.5, 0.5, 0.3888], ["Mn", "1b", 0, 0, 0.5], ["Mn", "2h", 0.5, 0.5, 0.121]], "relaxed_in": "r²SCAN", "starting_structure": "a calculated one from the Alexandria database"}, "values": {"magnetic_order": "ferrimagnetic", "kind_of_order_is_decided_in_this_method": true, "net_moment_μB_per_formula_unit": 1.55, "magnetisation_T": 0.16, "site_moments_μB": {"Ti1": 0.58, "Ti2": 0.7, "Ti3": 0.62, "Mn1": -0.65, "Mn2": -1.28}, "spin_polarisation_at_fermi_level_percent": 72, "list_of_orders": [{"order": "the ground state's order (spins opposed in all of the Mn2–Ti2 pairs at 2.54 Å, all of the Mn1–Ti3 pairs at 2.56 Å, all of the Mn2–Ti1 pairs at 2.63 Å and none of the Ti2–Ti3 pairs at 2.94 Å)", "energy_meV_per_magnetic_atom": 0}, {"order": "spins opposed in all of the Mn2–Ti2 pairs at 2.54 Å, all of the Mn2–Ti1 pairs at 2.63 Å and none of the Ti2–Ti3 pairs at 2.94 Å (0.3 to 0.7 μB on only 4/5 of the Ti and 0.9 to 1.4 μB on only 2/3 of the Mn)", "energy_meV_per_magnetic_atom": 18.4}, {"order": "spins opposed in all of the Mn1–Ti3 pairs at 2.56 Å and all of the Mn2–Ti1 pairs at 2.63 Å (0.3 to 0.6 μB on only 3/5 of the Ti and 0.7 μB on Mn)", "energy_meV_per_magnetic_atom": 22}]}, "ground_state": {"method": "r²SCAN", "program": "dft", "energy_above_hull_meV_per_atom": 24}, "notes_on_the_results": {"notes": ["By their coarse meshes of k-points, the list's energies can be several meV off.", "Spins are opposed in all of the Mn2–Ti2 pairs at 2.53 Å and in none of the Mn1–Mn1 pairs at 3.02 Å.", "This is the lowest state found from 84 collinear starts. The list's distances and energies, per magnetic atom, are from rougher runs with fewer k-points, on the structure relaxed from parallel spins. Some spins of a parallel start turned over by themselves, so there is no relaxed parallel state to compare with. The list leaves out further states, from +23 up. The atoms that count as magnetic here are 2/5 of the Ti and all of the Mn."]}}